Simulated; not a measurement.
{"formula": "YGa5", "space_group": "Cmmm", "property": "plasma frequency and Fermi velocity", "method": {"name": "r²SCAN", "program": "The DFT code and BoltzTraP2 26.3.1", "known_error": "In our tests on 28 metals, its plasma frequencies missed the measured ones by 13% in the median and were mostly too high, most of all in the magnets Fe and FeSn, at 1.7 and 2.6 times the measured."}, "notes": ["BoltzTraP2 interpolated the bands from 5608 irreducible k-points. The sums over the Fermi surface are at 300 K, without spin–orbit coupling. The plasma frequency is Drude's, unscreened. All electrons are taken to have one mean free path λ, which isn't calculated. Correlations that make electrons heavier are left out."], "values": {"plasma_frequency_eV": 6.43, "rms_fermi_velocity_1e5_m_per_s": 9.0, "resistivity_times_mean_free_path_1e-16_ohm_m2": 12.0, "lowest_plasma_frequency_eV": 5.37, "highest_plasma_frequency_eV": 6.96, "resistivity_times_mean_free_path_along_best_axis_1e-16_ohm_m2": 10.4, "resistivity_times_mean_free_path_along_worst_axis_1e-16_ohm_m2": 15.5}, "structure": {"cell": {"a": 4.191, "b": 12.054, "c": 4.455}, "sites": [["Y", "2a", 0, 0, 0], ["Ga", "2c", 0.5, 0, 0.5], ["Ga", "4i", 0, 0.317, 0], ["Ga", "4j", 0, 0.1739, 0.5]], "relaxed_in": "r²SCAN", "starting_structure": "a calculated one from the Alexandria database"}, "ground_state": {"method": "r²SCAN", "program": "dft", "energy_above_hull_meV_per_atom": 128, "magnetic_order": "none"}, "notes_on_the_results": {"notes": ["The plasma frequency is 6.96 eV along c, 6.83 along a and 5.37 along b, with a root mean square of 6.43. On their own k-mesh, these sums have 0.37 states per eV and atom at the Fermi level.", "The resistivity times λ is 10.4 × 10⁻¹⁶ Ω m² along c, 11.1 along a and 15.5 along b, with a harmonic mean of 12.0."]}, "run_times": {"this_property": ["r²SCAN single point with band energies (6 atoms, 400 k-points, bands at 132 k-points): 9 s on 4 vCPUs (Intel Xeon).", "r²SCAN single point with band energies, 9 runs (6 atoms, 400 k-points): from 4 s (bands at 318 k-points) to 13 s (bands at 2,804 k-points) on 16 vCPUs, summing to 72 s.", "BoltzTraP2, band interpolation and Boltzmann transport, 4 runs (6 atoms, 5 bands): from 11 s (132 irreducible k-points) to 29 s (2,090 irreducible k-points) on 4 vCPUs (Intel Xeon), summing to 65 s.", "BoltzTraP2, band interpolation and Boltzmann transport (6 atoms, 5 bands, 5,608 irreducible k-points): 2.0 min on 32 vCPUs (Intel Xeon).", "Together these used 89 vCPU-minutes."]}}